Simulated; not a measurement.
{"formula": "TlBr", "space_group": "Pm-3m", "property": "the electronic and static permittivities, Born charges and optical vibrations at Γ", "method": {"name": "the dielectric response, starting from the crystal as relaxed in PBEsol", "program": "our DFT code", "run_in": "PBEsol", "as_run": ["Our DFT code calculated the response to a field and the vibrations at Γ by perturbation theory in PBEsol, for the relaxed crystal."], "by_quantity": ["birefringence: PBEsol, of the electrons alone, at long wavelengths; in size", "refractive index: PBEsol, of the electrons alone, at long wavelengths"], "in_general": "Perturbation theory gives the electronic permittivity and, except in most magnets, the Born charges. Where it can't take the ground state's functional, another stands in. Harmonic vibrations give the ions' part. Against measurements, r²SCAN's electronic permittivity was typically 5% off (HSE06's 2%), at worst 31% high or 66% low, and the top frequency 3%. Across 120 crystals, r²SCAN's static permittivity was typically 4% off below 20, and 21% above. Our DFT code gives the electrons' response and force constants. A repeat uses VASP. Our own scripts take slopes where runs give only forces or Berry phases, impose symmetry and sum rules, find the modes, and apply Gonze and Lee's formulas."}, "notes": ["Our DFT code calculated the response to a field and the vibrations at Γ by perturbation theory in PBEsol, for the relaxed crystal."], "structure": {"cell": {"a": 3.914}, "sites": [["Tl", "1a", 0, 0, 0], ["Br", "1b", 0.5, 0.5, 0.5]], "relaxed_in": "PBEsol", "starting_structure": "a measured one from the Crystallography Open Database"}, "values": {"electronic_permittivity": 6.63, "static_permittivity": 50.7, "refractive_index": 2.575, "birefringence": 0, "lowest_optical_vibration_at_Γ_in_cm⁻¹": 39, "highest_vibration_at_Γ_without_the_longitudinal_shift_in_cm⁻¹": 39, "highest_vibration_at_Γ_with_the_longitudinal_shift_in_cm⁻¹": 108}, "notes_on_the_results": {"notes": ["Electronic permittivity ε∞, with the ions held: 6.63. Well below the gap and above the vibrations, the mean gives a refractive index of 2.575.", "Born charges in e, as means over directions: Tl +2.17, Br −2.17.", "Static permittivity, with the ions free and the cell held: 50.7. The ions' part comes from the vibration at 39 cm⁻¹, whose kinetic energy is 72% Br and 28% Tl.", "Optical vibrations at Γ, without the longitudinal shift, in cm⁻¹: 39* (×3). Those marked * are infrared-active. With the field that a long polar wave brings, the highest frequency in any direction is 108 cm⁻¹."]}, "run_times": {"this_calculation": ["Our DFT code, PBEsol DFPT Γ-point phonons, permittivity and Born charges with their ground state (2 atoms, 256 k-points, 600-point non-uniform k-mesh for the field's response in a reduced basis): 12 s on 4 vCPUs (Intel Xeon).", "Our DFT code, PBEsol DFPT Γ-point phonons with their ground state (2 atoms, 11×11×11 k-mesh): 6 s on 4 vCPUs (Intel Xeon).", "Together these used 72 vCPU-seconds."]}}